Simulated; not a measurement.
{"formula": "LiLa3SnS7", "space_group": "P6_3", "property": "refractive index and optical absorption", "method": {"name": "r²SCAN by independent particles, moved to HSE06's gap, without excitons, local fields, phonons or spin–orbit coupling", "program": "dft", "known_error": "In our tests on 54 crystals with direct gaps over 1.2 eV, it missed the refractive index measured below the gap by 3% on average, while Abbe numbers were about a quarter too high, and absorption near the edge was often only half the measured."}, "notes": ["r²SCAN misplaces the f levels of La, so the transitions from or to them are unreliable.", "The onsets share the error of HSE06's gap. In our tests on 150 semiconductors to which it gave 1 to 4 eV, HSE06 missed the measured gap by 0.3 eV on average, and was up to about 1 eV too narrow in ionic ones.", "Coordinates of k are in the reciprocal axes of the conventional cell.", "The remaining notes are on the crystal's structure and ground state.", "The gap in r²SCAN is typically 20 to 30% too narrow, by our tests."], "structure": {"cell": {"a": 10.346, "c": 6.087}, "sites": [["Li", "2a", 0, 0, 0], ["La", "6c", 0.1359, 0.3578, 0.2331], ["Sn", "2b", "1/3", "2/3", 0.6584], ["S", "2b", "1/3", "2/3", 0.0452], ["S", "6c", 0.0917, 0.575, 0.494], ["S", "6c", 0.0947, 0.2434, 0.7727]], "relaxed_in": "r²SCAN", "starting_structure": "a guess, made by putting other elements into another crystal's structure, and relaxing or resizing it with learned potentials"}, "values": {"refractive_index_at_long_wavelengths": 2.49, "electronic_permittivity": 6.19, "refractive_index_at_589_nm": 2.63, "refractive_index_at_589_nm_by_polarisation": {"across c": 2.63, "along c": 2.64}, "birefringence_at_long_wavelengths": 0.003, "birefringence_at_589_nm": 0.009, "abbe_number": 13, "onset_of_direct_absorption_at_1_per_μm_eV": 3.46, "onset_above_band_gap_eV": 0.37, "onset_of_direct_absorption_at_10_per_μm_eV": 3.6, "direct_absorption_at_589_nm_per_μm": 0, "efficiency_of_an_ideal_solar_cell_0.5_μm_thick_by_direct_absorption_percent": 1.3}, "ground_state": {"method": "r²SCAN", "program": "dft", "energy_above_hull_meV_per_atom": 0, "magnetic_order": "none"}, "notes_on_the_results": {"notes": ["Every transition is moved up by 0.66 eV, which makes the least direct gap 3.34 eV, as in HSE06. The band gap in HSE06 is 3.09 eV, and without phonons nothing is absorbed between the two.", "The transition across r²SCAN's least direct gap, at a point near k = (0, 0, 0.31), is forbidden or nearly so: its Kane energy 2|p|²/m is under 0.01 eV. The first transition at that point whose mean Kane energy is 1 eV or more lies 0.92 eV higher.", "The polarisations' onsets lie close together: their spread, from where one reaches 1 per μm to where all do, is 0.04 eV.", "Up to 10 eV, the mean ε₂, smoothed by 0.1 eV, has a peak of 10 at 6.6 eV.", "Sunlight (AM1.5G) offers 1.4 mA/cm² above the band gap of 3.09 eV, of which a film 500 nm thick on a mirror, with no reflection at its front, absorbs 0.5 by direct transitions. With only the radiative loss of a perfect absorber with that gap, a film's efficiency would be 1.3%."]}, "run_times": {"this_property": ["HSE06 single point with band energies (24 atoms, 36 k-points, bands at 5 k-points): 86 s on 32 vCPUs (Intel Xeon).", "r²SCAN single point with independent-particle optics (24 atoms, 45 k-points, 268 bands, k·p interpolation between the k-points): 5.8 min on 4 vCPUs (Intel Xeon).", "r²SCAN single point with independent-particle optics (24 atoms, 45 k-points, 1 k-point for the optics, 119 empty bands): 1.9 min on 4 vCPUs (Intel Xeon).", "Together these used 77 vCPU-minutes."]}}